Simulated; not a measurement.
{"formula": "Cs2HfF6", "space_group": "P-3m1", "property": "point defect", "of": {"defect": "Sr on Cs's site"}, "method": {"name": "r²SCAN supercell at one k-point, searched from several starting structures in PBEsol, corrected for its size, and set against HSE06's band edges", "program": "VASP 6.6.1, with our DFT code for the band edges and the permittivity, and pydefect 0.10.1 for the correction"}, "notes": ["Charges from +1 to −1 were calculated, in a supercell of 54 atoms whose images lie 10.0 Å apart. There, at one mean-value k-point, away from Γ, VASP relaxed eleven defect structures with PBEsol, and then, with r²SCAN, the best at each charge that the defect held. A relaxation stops, often at its first step in the second functional, once it is predicted to gain under 4 meV more in the first or 8 meV in the second, and that gain is counted. One that runs out of steps may have up to 50 meV left. The size correction (after Kumagai and Oba) uses a static permittivity of 7.2 to 7.5 by axis.", "The remaining notes are on the crystal's structure and ground state.", "The gap of a halide in r²SCAN is typically 25 to 35% too narrow, by our tests."], "caution": "Some of these results are doubtful; see the notes after them.", "values": {"host_band_gap_eV": 9.58, "stable_charges": [1, 0], "further_charges_may_be_stable": true, "transition_levels": [{"charges": "+1/0", "above_valence_band_eV": 7.47, "below_conduction_band_eV": 2.11, "kind": "electron localised at the defect"}], "formation_energy_with_fermi_level_at_valence_band_top_eV": {"+1": -5.96, "0": 1.51}, "formation_energy_with_fermi_level_in_mid_gap_eV": -1.17, "growth_for_these_energies": {"favours_the_defect": "most", "chemical_potentials_from_elements_at_0_K_eV": {"Sr": -2.29, "Cs": -1.09}, "in_equilibrium_with": ["elemental Hf", "solid SrF₂ from the Materials Project", "solid Sr₅Hf₃F₂₂ (structure by analogy)"]}, "unpaired_electrons": {"+1": 0, "0": 1}, "capture_of_a_carrier": {"charge_before": 0, "captures": "hole", "zero_phonon_line_eV": 7.47, "relaxation_energy_eV": 1.76, "mean_phonon_energy_meV": 44, "huang_rhys_factor": null, "classical_barrier_to_nonradiative_capture_eV": 4.63, "emission_peak_if_radiative_eV": 5.71, "emission_width_at_300_K_eV": 0.79}}, "structure": {"cell": {"a": 6.382, "c": 4.982}, "sites": [["Cs", "2d", "1/3", "2/3", 0.3033], ["Hf", "1a", 0, 0, 0], ["F", "6i", 0.1514, 0.8486, 0.7778]], "relaxed_in": "r²SCAN", "starting_structure": "a measured one from the Crystallography Open Database"}, "ground_state": {"method": "r²SCAN", "program": "our DFT code", "energy_above_hull_meV_per_atom": 0, "magnetic_order": "none"}, "notes_on_the_results": {"notes": ["Aligned by the mean electrostatic potential, HSE06's valence-band top lies 1.04 eV below r²SCAN's, and its conduction-band bottom 0.27 eV above r²SCAN's, whose gap is 8.27 eV with the supercell's settings. These values leave out spin–orbit coupling, which narrows the ground state's gap by 0.06 eV. Unless it is said below, a deep level stays put while those edges move, so its depth changes by that edge's shift.", "At the level (+1/0) the electron is localised on a single Hf (one with 6 F neighbours). Its energy is taken from the orbital that it fills, in the distorted cell with that orbital empty, since r²SCAN would spread it out, and moves with the conduction-band bottom from r²SCAN to HSE06. It isn't known whether the defect can turn negative, since no starting structure put a second electron into the first one's distortion.", "At a charge of +1, it has 9 F at 2.55 to 3.01 Å, where Cs had 12 F at 3.10 to 3.30 Å (of which 3 F are now 3.72 to 3.79 Å away), and lies 0.5 Å off the site. At a charge of 0 the defect has the localised electron. 85% of its orbital is on one Hf. The Hf's 6 bonds to F, of 1.98 to 2.02 Å, lengthen by between 0.05 and 0.18 Å.", "At a charge of 0 the defect can capture a hole from the valence-band top, which frees 7.47 eV. The atoms then move, by 8.8 amu^½ Å in mass-weighted distance, and give 1.76 eV to phonons, so the emission peaks at 5.71 eV. Of that relaxation, 0.58 eV is the correction for the cell's size, mostly for the ions' polarisation beyond it. The motion and its forces are only those within the cell. By the forces that set off that motion, the phonons' mean energy is 44 meV, and so the Huang–Rhys factor is 40. That makes the band 0.66 eV wide at half its height in the cold, and 0.79 eV at 300 K. The two states' parabolas cross 4.6 eV up, which is the classical barrier to capture without light. Any error in HSE06's gap passes into these energies. Stiff modes rule the phonons' mean energy, and far softer ones the atoms' motion, so that Huang–Rhys factor can't be trusted. The hole is taken from its band's edge, though by this method it first traps itself in this crystal, by 1.89 eV, which would lower the zero-phonon line by as much. In our tests in GaN, this method's emission peaks were 0.15 to 0.9 eV too low.", "By this method an electron also traps itself in the perfect crystal, by 1.31 eV, so no more than the rest of its depth binds it to the defect.", "With the Fermi level at the valence-band top, the formation energy is 12.11 eV at a charge of −1. By these runs that charge is never stable, and in a larger cell the defect may not keep it.", "F₂ is taken as no richer than at 1000 K and 1 bar, and all else is at 0 K. With the Fermi level less than 5.96 eV above the valence-band top its energy is below zero, so it would form until it had pushed the Fermi level back.", "Only the nearest neighbours are listed, so longer bonds may be left out. HSE06 often makes so wide a gap too narrow, by a few tenths of an eV or, in the widest, by over 2 eV, so levels may lie further from one edge or both than is given, and one just inside the true gap may be missed. The edges' error also passes into the formation energies of charged states, and of those with a shallow or localised carrier.", "The remaining notes are on the crystal's structure and ground state.", "Learned potentials relaxed some other structures of this formula and put them higher, and DFT didn't calculate them, so one may still be lower."], "on_the_method": {"known_error": "Twenty donors' levels were 0.15 eV from measured ones on average, but the seven deeper than 0.1 eV were 0.4 off and the worst 1.4; formation energies were 0.5 eV off for Schottky and Frenkel pairs, nearly all in halides, and a like calculation of neutral oxygen vacancies was 0.8 eV off."}}, "run_times": {"this_property": ["Our DFT code, r²SCAN single point (9 atoms, 60 k-points): 3 s on 4 vCPUs (Intel Xeon Platinum 8488C).", "Our DFT code, HSE06 single point with band energies (9 atoms, 36 k-points, bands at 2 k-points): 36 s on 16 vCPUs (Intel Xeon).", "Our DFT code, r²SCAN single point with band energies (9 atoms, 150 k-points, bands at 4 k-points): 8 s on 4 vCPUs (Intel Xeon 6975P-C).", "Our DFT code, r²SCAN DFPT Γ-point phonons, permittivity and Born charges with their ground state (9 atoms, 60 k-points, further k-points of its own for the field's response): 32 s on 4 vCPUs (AMD EPYC).", "pydefect, finite-size charge corrections, 15 runs: 2 to 3 s each on 4 vCPUs, summing to 32 s.", "Its runs, timed or not, include those on the perfect crystal, and any on an element, but not those behind its hull of competing phases."]}}